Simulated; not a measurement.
{"formula": "SrCoIO6", "space_group": "P312", "property": "Bader charges", "method": {"name": "r²SCAN, with Bader's analysis of the density", "program": "our DFT code", "known_error": "In our tests on over 100 crystals, our DFT code's and VASP's mean charges of an element differed by 0.01 e in the median, and by about 0.3 e at most, in perchlorates, where our DFT code's match a calculation with all the electrons."}, "notes": ["A Bader charge is not an oxidation state: in a salt it's usually smaller, and in an alloy it also counts how the atoms share the space.", "Our own script averages the atoms' charges, and gives any maximum of the density on a bond between two like atoms of a non-metal or metalloid to those atoms.", "The values leave out spin–orbit coupling.", "The remaining notes are on the crystal's structure and ground state.", "The gap in r²SCAN is typically 20 to 30% too narrow, by our tests."], "values": {"mean_charges_e": {"Sr": 1.72, "Co": 1.52, "I": 3.56, "O": -1.13}, "mean_basin_volumes_Å3": {"Sr": 17.5, "Co": 7.2, "I": 8.7, "O": 14.2}}, "structure": {"cell": {"a": 5.014, "c": 5.453}, "sites": [["Sr", "1a", 0, 0, 0], ["Co", "1d", "1/3", "2/3", 0.5], ["I", "1f", "2/3", "1/3", 0.5], ["O", "6l", 0.376, 0.0017, 0.6944]], "relaxed_in": "r²SCAN", "starting_structure": "a calculated one, made by putting other elements into a structure from the Materials Project or the Crystallography Open Database and relaxing it with the learned potential PET-OMat"}, "ground_state": {"method": "r²SCAN", "program": "our DFT code", "energy_above_hull_meV_per_atom": 0, "magnetic_order": "none"}, "run_times": {"this_property": ["Our DFT code, r²SCAN single point with Bader charges (9 atoms, 448 k-points): 34 s on 4 vCPUs (Intel Xeon)."]}}